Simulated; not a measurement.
{"formula": "ScP2S6", "space_group": "R3", "property": "relaxed structure and formation energy", "method": {"name": "r²SCAN+rVV10", "program": "dft", "known_error": "On layered crystals in our tests, it missed measured formation enthalpies by 0.08 eV per atom and volumes by 1.9% on average. Its competing phases and elements may have used any of our builds. Put on one zero, their energies agreed within 0.13 meV per atom in nine of ten, but about one magnetic run in fifty ended in another state."}, "notes": ["A learned potential took the relaxation's first steps, and DFT finished it. No distortion of lower symmetry was looked for, except any that an order of spins or orbitals brings, so the crystal may be unstable against one.", "The hull is built from a list of measured and predicted phases of these elements, in the same method. Most of those were relaxed by a learned potential and then loosely by DFT, which in a few left the potential's cell as it was.", "In our tests the cohesive energies of 22 transition metals missed by 0.4 eV per atom on average, and a compound carries its elements' errors in proportion.", "The states at the Fermi level are averaged over about 0.1 eV.", "A label such as P1 counts that element's sites, in the structure's order.", "Our list of phases has no other structure of this formula, so none was compared."], "structure": {"cell": {"a": 6.071, "c": 19.154}, "sites": [["Sc", "3a", 0, 0, 0], ["P", "3a", 0, 0, 0.2731], ["P", "3a", 0, 0, 0.393], ["S", "9b", 0.0184, 0.3389, 0.0857], ["S", "9b", 0.0214, 0.6844, 0.9134]], "relaxed_in": "r²SCAN+rVV10", "before_relaxation": {"source": "a calculated one from the Alexandria database", "space_group": "R3", "cell": {"a": 6.18, "c": 21.404}, "sites": [["Sc", "3a", 0, 0, 0], ["P", "3a", 0, 0, 0.28], ["P", "3a", 0, 0, 0.3867], ["S", "9b", 0.0326, 0.3367, 0.0785], ["S", "9b", 0.0331, 0.6965, 0.9215]]}}, "values": {"formation_energy_eV_per_atom": -0.705, "energy_above_hull_meV_per_atom": 96, "cohesive_energy_eV_per_atom": 4.01, "band_gap_eV": 0.0, "states_at_fermi_level_per_eV_per_atom": 0.53, "unenhanced_sommerfeld_coefficient_mJ_per_K2_per_mol_of_atoms": 1.24, "density_g_per_cm3": 2.44, "volume_Å3_per_atom": 22.64, "magnetic_order": "none", "dimensions_of_bonding": 2, "is_polar": true, "nearest_neighbours_Å": {"P–S": 2.01, "Sc–S": 2.59}, "neighbours": {"Sc": "6 S at 2.59 Å [ScS₆ octahedron, angles 83 to 99°]", "P1": "3 S at 2.01 Å and 1 P at 2.30 Å", "P2": "3 S at 2.01 Å and 1 P at 2.30 Å", "S1": "1 P at 2.01 Å and 1 Sc at 2.59 Å (P–S–Sc 106°)", "S2": "1 P at 2.01 Å and 1 Sc at 2.59 Å (P–S–Sc 106°)"}, "lowest_mixture_of_other_formulas": [{"formula": "ScPS4", "space_group": "P-1", "share_of_atoms": 0.667, "formation_energy_eV_per_atom": -1.094, "structure_is_from": "the Materials Project"}, {"formula": "P4S9", "space_group": "P2_1/c", "share_of_atoms": 0.181, "formation_energy_eV_per_atom": -0.213, "structure_is_from": "the Materials Project"}, {"formula": "P4S7", "space_group": "P2_1/c", "share_of_atoms": 0.153, "formation_energy_eV_per_atom": -0.223, "structure_is_from": "the Materials Project"}], "energy_above_that_mixture_meV_per_atom": 96}, "notes_on_the_results": {"notes": ["Through its 6 S, Sc shares corners with 6 P. Through its 3 S, each P shares corners with 3 Sc.", "The strongest bonds, judged by their lengths, form layers, and the shortest contact between those is S–S at 3.66 Å.", "The formation energy is relative to hcp Sc (ferromagnetic in r²SCAN+rVV10, unlike the real metal; the moments lower that metal by about 40 meV per Sc atom), black P (measured enthalpies usually start from red P or else from white P, which lies higher) and orthorhombic S₈.", "No lower state came from starting with parallel or opposed spins. The first, coarse run had moments, which died in the relaxation."]}, "run_times": {"relaxation_and_ground_state": ["The learned potential PET-MAD, first guess at the structure, which DFT may not use (9 atoms): 13 s on 4 vCPUs (AMD EPYC).", "r²SCAN+rVV10 single point, 2 runs (9 atoms): 9 s (196 k-points, light settings) and 11 s (50 k-points, spin-polarised) on 4 vCPUs (AMD EPYC).", "r²SCAN+rVV10 single point, 8 runs (spin-polarised, light settings): from 8 s (9 atoms, 196 k-points) to 16 s (18 atoms, 98 k-points) on 16 vCPUs (AMD EPYC), summing to 99 s.", "r²SCAN+rVV10 relaxation, 3 runs (9 atoms): from 9 s (448 k-points, 2 steps) to 26 s (196 k-points, spin-polarised, 7 steps) on 16 vCPUs (AMD EPYC), summing to 56 s.", "r²SCAN+rVV10 single point with band energies (9 atoms, 245 k-points, bands at 246 k-points): 11 s on 16 vCPUs (AMD EPYC).", "Together these used 46 vCPU-minutes."]}}